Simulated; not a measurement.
{"property": "migration barrier of a dopant or an impurity", "host": "LaAlO3", "host_structure": "rhombohedral", "guest": "Fe", "defect": "interstitial Fe", "charge": 0, "unpaired_electrons": 0, "choice_of_charge": "A rough first look in r²SCAN tried the charges +3, +2, +1 and 0. This one was taken as the lowest of those over part of the gap. It needn't be the stable one at a given Fermi level.", "definition": "The highest point of the lowest path that was found on which the guest can travel without end in at least one direction, counted from the defect's lowest form (a form is a relaxed local minimum), at a fixed charge and spin. As for diffusion in equilibrium, the path needn't pass through that form, though a guest that starts there has to get out of it first. The guest may take a host atom's site while that atom stays beside it (within 3.3 Å for the lowest form, unless the path has a lower one, and about 4.7 Å on the way, or 0.3 Å more in the larger cell). It leaves out the energy to form the defect, and any trapping at others.", "method": "Plane-wave PAW DFT in our DFT code, on the host's r²SCAN lattice, with the supercell fixed and all atoms free. Forms were relaxed from many starts and joined by climbing-image elastic bands, in r²SCAN at 420 eV, in 80 sites with one mean-value k-point. The search then went on from its low forms and hops in 270 sites with the Γ point. In all it took 213 relaxations and 200 bands in r²SCAN. r²SCAN's barrier is from single points on the deciding structures, at 520 eV with one mean-value k-point. HSE06's adds to each of those the change from r²SCAN to HSE06 in the 80-site cell, where both relaxed the forms and the bands. HSE06 had no search of its own. The barrier has no spin polarisation. Single points at 420 eV, with the searches' k-points, then tested the lowest form and the highest saddle against r²SCAN's triplet and, if that lay under 2.5 eV above, against a start with opposite spins. Warnings about magnetism can come from those. There is no zero-point, thermal, spin–orbit or added dispersion term.", "known_errors": "Against measured barriers of interstitials, r²SCAN missed 13 in covalent semiconductors, mostly silicon, by 0.11 eV on average (at worst 0.75 too low); 5 of H, Li and He in TiO₂, SnO₂ and In₂O₃ by 0.42 eV on average (at worst 1.15 too low); and 10 loosely measured ones, most in nitrides, by 0.43 eV on average (at worst 1.15 too low). HSE06 did about as well. None was of a halogen or in HfO₂, ZrO₂ or Al₂O₃, and a measured barrier can include trapping or be along a harder direction. The search can miss a lower form or path. A second one, with other random starts and twice the effort, moved 3 of 97 barriers by over 0.1 eV. VASP, on the same structures, came within 0.02 eV of 18 r²SCAN barriers of closed-shell defects in hosts with a gap, on average, and 0.11 at worst.", "doubts": ["Some of these results are doubtful; see the notes after them."], "migration_barrier_eV": {"r2SCAN": 2.56, "HSE06": 2.37}, "r2SCAN_barrier_is_for_travel": "in all three dimensions, to within about 0.05 eV", "directions": {"about": "These are r²SCAN's as relaxed, and those by extent count from form A. Directions and planes are in the conventional cell, and stand for their equivalents, which together may span more dimensions than one path does. All but the lowest had a lighter search, and so are upper bounds.", "r2SCAN_barriers_by_extent_of_travel_eV": {"along [2 1 1]": 2.56, "in all three dimensions": 2.58}}, "path": {"about": "Structures and energies here are r²SCAN's as relaxed, before the final single points, and energies count from form A. A letter stands for all of a form's copies by symmetry, and a hop may be taken either way. Up to five of the lowest forms are listed, with those on the path. Other atoms than those named may lie well off their sites.", "forms": {"A": {"r2SCAN_energy_eV": 0.0, "is": "Fe between the sites. Nearest to the guest are 4 O at 1.97 to 1.98 Å and 2 La at 2.26 Å."}, "B": {"r2SCAN_energy_eV": 2.32, "is": "Fe between the sites. Nearest to the guest are 4 O at 1.89 to 2.15 Å, 1 La at 2.06 Å and 1 Al at 2.23 Å."}, "C": {"r2SCAN_energy_eV": 2.33, "is": "Fe between the sites. Nearest to the guest are 4 O at 1.89 to 2.14 Å, 1 La at 2.06 Å and 1 Al at 2.23 Å."}, "D": {"r2SCAN_energy_eV": 2.34, "is": "Fe between the sites. Nearest to the guest are 4 O at 1.89 to 2.15 Å, 1 La at 2.06 Å and 1 Al at 2.22 Å."}, "E": {"r2SCAN_energy_eV": 2.34, "is": "Fe between the sites. Nearest to the guest are 4 O at 1.89 to 2.16 Å, 1 La at 2.07 Å and 1 Al at 2.22 Å."}, "F": {"r2SCAN_energy_eV": 2.5, "is": "Fe between the sites. Nearest to the guest are 3 O at 1.80 to 1.94 Å, 1 Al at 2.09 Å and 1 La at 2.10 Å."}}, "hops": [{"hop": 1, "between": ["F", "A"], "largest_moves": "Fe by 1.9 Å", "r2SCAN_energies_along_it_eV": [2.5, 2.56, 2.52, 2.39, 0.12, 0.0], "is_the_highest": true, "its_moments_or_occupations_change_on_the_way": true}, {"hop": 2, "between": ["F", "E"], "largest_moves": "Fe by 0.5 Å and O by 0.4 Å", "r2SCAN_energies_along_it_eV": [2.5, 2.5, 2.38, 2.35, 2.34]}, {"hop": 3, "between": ["E", "A"], "largest_moves": "Fe by 1.2 Å", "r2SCAN_energies_along_it_eV": [2.34, 2.51, 0.29, 0.1, 0.06, 0.0]}], "a_sequence_of_hops_that_repeats": [1, 2, 3], "at_the_highest_saddle": "Nearest to the guest are 3 O at 1.84 to 1.94 Å, 1 La at 2.09 Å and 1 Al at 2.10 Å."}, "other_spins_with_energies_over_this_lowest_form": [{"unpaired_electrons": 2, "lowest_form_eV": {"r2SCAN": 0.66, "HSE06": 0.4}, "top_of_its_path_eV": {"r2SCAN": 1.96, "HSE06": 1.8}}], "r2SCAN_as_relaxed_by_sites_in_the_supercell_eV": {"80": 2.66, "270": 2.56, "80, for the larger cell's form and saddle": 2.67}, "structures": {"about": "The cells are the host's r²SCAN ones. The atoms are those within 4.5 Å of the guest, in Å from it, as r²SCAN relaxed them. The saddle needn't lie beside the lowest form.", "space_group": "R-3c (167)", "conventional_cell_ang": [[5.368, 0.0, 0.0], [-2.684, 4.649, 0.0], [0.0, 0.0, 13.11]], "supercell_ang": [[-8.052, -4.649, 13.11], [-8.052, 4.649, -13.11], [0.0, -9.297, -13.11]], "lowest_form": ["Fe 0.00 0.00 0.00", "O -0.08 -1.57 -1.20", "O 0.08 1.56 1.20", "O -1.48 -0.76 1.08", "O 1.48 0.77 -1.08", "La 1.59 -0.93 1.30", "La -1.60 0.93 -1.30", "Al 1.35 -0.78 -2.21", "Al -1.35 0.78 2.21", "Al 1.35 2.35 0.00", "Al -1.35 -2.35 0.00", "O -0.08 3.00 -1.11", "O 0.08 -3.00 1.11", "O 0.07 0.15 -3.31", "O -0.08 -0.15 3.31", "O 2.62 -1.71 -1.10", "O -2.63 1.71 1.10", "O 2.78 1.69 1.10", "O -2.79 -1.69 -1.10", "La 1.34 -3.87 -1.08", "La 1.33 2.33 -3.28", "O 4.04 -0.74 1.05", "O -4.04 0.74 -1.04", "La -1.34 -2.33 3.28", "La -1.34 3.87 1.09", "O -2.66 -0.08 -3.30", "O 2.66 0.08 3.30", "La 1.34 2.31 3.29", "La -1.35 -2.31 -3.29", "O 1.24 -2.28 -3.35", "La 4.03 0.76 -1.09", "O -1.25 2.28 3.36", "La -4.03 -0.76 1.09", "O -1.26 -3.93 -1.03", "O 1.26 3.93 1.03", "O 2.77 -0.07 -3.22", "O -2.78 0.07 3.22", "O 2.60 3.17 -1.15", "O -2.60 -3.17 1.15", "O -1.47 2.39 -3.38", "O 1.47 -2.40 3.38", "O 2.81 -3.19 1.17", "O -2.81 3.19 -1.17"], "highest_saddle": ["Fe 0.00 0.00 0.00", "O 1.46 -0.84 -0.75", "O -0.42 -0.02 1.83", "O -1.55 -0.96 -0.66", "La -0.15 1.93 -0.80", "Al -0.08 -2.01 0.60", "O 1.32 2.17 1.49", "O 1.33 -2.22 1.64", "Al -0.09 1.61 2.66", "La 2.69 0.03 1.58", "La -0.05 -1.48 -2.80", "La -2.78 0.05 1.52", "O -2.68 1.61 -0.67", "Al 2.67 0.06 -1.79", "O -1.38 0.69 -2.88", "O 0.14 -3.21 -0.63", "Al -2.78 0.04 -1.75", "O -1.39 2.52 1.59", "O 2.79 1.60 -0.68", "O 1.34 0.95 -2.85", "O -1.38 -2.63 1.54", "O 1.23 0.69 3.72", "La -0.07 -1.53 3.78", "Al 2.61 3.11 0.44", "La 2.68 -3.07 -0.68", "O 3.99 -0.84 -0.71", "O 2.52 -1.49 -2.93", "O 1.28 3.93 -0.70", "Al -2.78 3.15 0.45", "La -2.80 -3.13 -0.66", "Al -0.07 1.58 -3.96", "O -4.18 -0.61 -0.64", "O -1.47 1.05 3.88", "O -0.25 3.22 -2.92", "O -2.94 -1.52 -2.84", "O -1.47 4.09 -0.64"]}, "notes_on_the_results": {"doubts": ["At the highest saddle the closed shell isn't the lowest electronic state. With opposite spins free to part, and no net moment, a single point is lower in r²SCAN by 0.48 eV; in HSE06, on r²SCAN's structure in the smaller cell, by 0.41 eV; in HSE06, at its own highest saddle in the smaller cell, by 0.42 eV. In r²SCAN a state with two unpaired electrons is 0.62 eV lower than the closed shell. The barrier as calculated is the closed shell's, and so may be too high, though another hop, which wasn't tested, could limit its fall.", "If the spin changes on the way, to 2 unpaired electrons, the barrier in r²SCAN could be as low as 1.96 eV. The crossing between the spins wasn't calculated.", "If the spin changes on the way, to 2 unpaired electrons, the barrier in HSE06 could be as low as 1.80 eV. The crossing between the spins wasn't calculated."]}, "warnings_in_any_run_including_those_set_aside": {"cutoff_below_recommended": "The cutoff of 420 eV is below the recommended 500 eV.", "changed_orbitals": "An atom's p, d or f electrons moved to other orbitals or atoms between two SCF runs.", "neb_electronic_states": "The barrier may be based on energies from two different electronic states.", "neb_end_point": "The last end point is at least 0.147 eV higher than another geometry on the same side of the energy maximum, so the barrier from this end point is underestimated.", "changed_spin": "The magnetic moment of an atom or the cell changed by 0.5 Bohr magnetons between two SCF runs.", "barrier_in_doubt": "The path is highest at an end point, so it has no barrier, to the accuracy of force_tolerance.", "lost_moment": "An atom or the cell lost its initial magnetic moment."}, "run_times": ["a first look at one charge, with several r²SCAN relaxations side by side, in our DFT code (81 atoms): 425 s on 16 vCPUs (AMD EPYC).", "a stretch of the search, which is many r²SCAN relaxations and elastic bands, in our DFT code, 15 runs (81 to 271 atoms): 915 to 11,844 s each on 16 vCPUs (AMD EPYC).", "r²SCAN single point, in our DFT code, 6 runs (81 atoms): 9 to 22 s each on 16 vCPUs (AMD EPYC).", "a stretch of the search, which is many r²SCAN relaxations and elastic bands, in our DFT code (81 atoms): 8,213 s on 32 vCPUs (AMD EPYC).", "r²SCAN single point, at the higher cutoff and on the finer mesh, in our DFT code, 11 runs (271 atoms): 96 to 282 s each on 16 vCPUs (AMD EPYC).", "relaxations in r²SCAN and then in HSE06, in our DFT code, 2 runs (81 atoms): 83 to 182 s each on 16 vCPUs (AMD EPYC).", "elastic bands in r²SCAN and then in HSE06, with their ends' relaxations, in our DFT code, 9 runs (81 atoms): 263 to 2,130 s each on 16 vCPUs (AMD EPYC).", "HSE06 single point, in our DFT code, 2 runs (81 atoms): 107 to 109 s each on 16 vCPUs (AMD EPYC).", "r²SCAN single points that test a closed shell against spin-polarised states, in our DFT code (271 atoms): 469 s on 16 vCPUs (AMD EPYC).", "r²SCAN and HSE06 single points that test a closed shell against spin-polarised states, in our DFT code, 2 runs (81 atoms): 394 to 475 s each on 16 vCPUs (AMD EPYC)."]}